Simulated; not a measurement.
{"formula": "Fe3Ge", "space_group": "Pmmn", "property": "Bader charges", "method": {"name": "r²SCAN, with Bader's analysis of the density", "program": "our DFT code", "known_error": "In our tests on over 100 crystals, our DFT code's and VASP's mean charges of an element differed by 0.01 e in the median, and by about 0.3 e at most, in perchlorates, where our DFT code's match a calculation with all the electrons."}, "notes": ["A Bader charge is not an oxidation state: in a salt it's usually smaller, and in an alloy it also counts how the atoms share the space.", "Our own script averages the atoms' charges, and gives any maximum of the density on a bond between two like atoms of a non-metal or metalloid to those atoms.", "Electrons between the atoms, as in an electride, count as an atom's unless the density has a maximum there.", "The remaining notes are on the crystal's structure and ground state.", "r²SCAN puts the magnetic metals Cr, Fe and Co too low in energy beside many of their compounds, so one that has been made can seem unstable, most of all where that element is among its competing phases.", "r²SCAN can give a metal moments that are too large, or that the real one lacks, and can choose the wrong order."], "values": {"mean_charges_e": {"Fe": 0.15, "Ge": -0.46}, "mean_basin_volumes_Å3": {"Fe": 11.4, "Ge": 15.0}}, "structure": {"origin_choice": 2, "cell": {"a": 4.247, "b": 5.085, "c": 4.569}, "sites": [["Fe", "2a", 0.25, 0.25, 0.1432], ["Fe", "4e", 0.25, 0.5098, 0.651], ["Ge", "2b", 0.25, 0.75, 0.1649]], "relaxed_in": "r²SCAN", "starting_structure": "a guess, made by putting other elements into a known structure and scaling its cell"}, "ground_state": {"method": "r²SCAN", "program": "our DFT code", "energy_above_hull_meV_per_atom": 71, "magnetic_order": "ferromagnetic"}, "notes_on_the_results": {"notes": ["The remaining notes are on the crystal's structure and ground state.", "The search of magnetic orders also led to another form, with space group I4/mmm and 12.08 Å³ per atom, which is 15 meV per atom lower.", "The crystal lies 71 meV per atom above another structure of this formula, one from the Materials Project in space group Pm-3m."]}, "run_times": {"this_property": ["Our DFT code, r²SCAN single point with Bader charges (8 atoms, 864 k-points, spin-polarised): 35 s on 16 vCPUs (AMD EPYC)."]}}